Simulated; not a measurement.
{"formula": "Cs2Hg3I8", "space_group": "Cm", "property": "an insulator's optical gap, which is its quasiparticle gap less the exciton's binding", "method": {"name": "G₀W₀ with the Bethe–Salpeter equation, starting from the crystal as relaxed in r²SCAN+rVV10", "program": "dft", "as_run": ["Optical gap by G₀W₀ and the Bethe–Salpeter equation, in the DFT code, from r²SCAN's states on its structure from r²SCAN+rVV10. Spin–orbit coupling, phonons and the ions' screening are left out."], "by_quantity": ["optical gap: G₀W₀ and the Bethe–Salpeter equation, for the lowest exciton, which may be dark or indirect"], "in_general": "The lowest singlet exciton's binding energy is taken off G₀W₀'s gap from r²SCAN, which copper can make 1 eV too low. Spin–orbit coupling, phonons and the ions' screening are left out. The result missed 45 measured optical gaps above 3 eV by 0.4 eV on average, against HSE06's 0.8. It was 0.3 eV too high in d⁰ and f⁰ oxides under 5 eV, probably partly because our basis is incomplete, and averaged 0.3 too low above 5 eV. The DFT code calculates the quasiparticle levels and solves the equation. Our own scripts extrapolate both in k-points and basis, subtract the binding from the gap, and use the Wannier–Mott formula for an exciton that is too wide.", "caveats": ["No parameter was fitted to measurement, but r²SCAN is G₀W₀'s usual start here because it came nearest to measured gaps in tests, which may have included this crystal."]}, "notes": ["Optical gap by G₀W₀ and the Bethe–Salpeter equation, in the DFT code, from r²SCAN's states on its structure from r²SCAN+rVV10. Spin–orbit coupling, phonons and the ions' screening are left out."], "values": {"optical_gap_by_G₀W₀_and_the_Bethe–Salpeter_equation_in_eV": 3, "energy_of_the_lowest_direct_exciton_by_G₀W₀_and_the_Bethe–Salpeter_equation_in_eV": 3, "excess_of_the_least_direct_gap_over_the_band_gap_by_G₀W₀_before_the_exciton_in_eV": 0, "binding_energy_of_the_exciton_that_the_optical_gap_counts_in_eV": 0.3, "band_gap_by_G₀W₀_before_the_exciton_in_eV": 3.3, "is_found_to_have_a_dark_or_weak_lowest_exciton_with_no_bright_line_within_0.4_eV_(counted_as_no_if_its_brightness_isn't_calculated)": false}, "structure": {"cell": {"a": 7.37, "b": 21.858, "c": 7.665, "beta": 110.16}, "sites": [["Cs", "4b", 0, 0.1309, 0], ["Hg", "2a", 0.2257, 0, 0.5516], ["Hg", "4b", 0.3784, 0.1942, 0.6405], ["I", "2a", 0.3204, 0, 0.9272], ["I", "2a", 0.8759, 0, 0.2753], ["I", "4b", 0.0101, 0.3067, 1.0202], ["I", "4b", 0.4606, 0.3086, 0.4961], ["I", "4b", 0.4777, 0.0943, 0.4646]], "relaxed_in": "r²SCAN+rVV10", "starting_structure": "a calculated one from the Materials Project"}, "notes_on_the_results": {"notes": ["Band gap by G₀W₀: 3.30 eV, direct, at Γ.", "On r²SCAN's bands, all moved by one shift, the equation binds the lowest singlet exciton by 0.32 eV below the least direct gap, with an electronic permittivity of 3.83 in the random-phase approximation, after numerical corrections to the 0.33 and 0.30 eV that meshes of 81 and 192 k-points give. On G₀W₀'s own levels, by a run on a coarse mesh, that becomes 0.30 eV.", "The lowest singlet is bright.", "Optical gap: 3.00 eV, with a numerical error of about 0.06 eV.", "Spin–orbit coupling narrows r²SCAN's gap by 0.27 eV, which isn't included."], "on_the_method": {"uncertainty_of_the_calculation": {"optical gap": "0.06 eV"}}}, "run_times": {"this_calculation": ["G₀W₀@r²SCAN quasiparticle energies with their ground state, 2 runs (13 atoms): 41 s (1 k-point, 2,896 bands, 165 eV screening cutoff) and 50 s (6 k-points, 1,423 bands, 100 eV screening cutoff) on 16 vCPUs (AMD EPYC).", "G₀W₀@r²SCAN quasiparticle energies with their ground state, 2 runs (13 atoms): 88 s (12 k-points, 1,423 bands, 100 eV screening cutoff) and 1.8 min (1 k-point, 5,625 bands, 260 eV screening cutoff) on 60 vCPUs (AMD EPYC).", "G₀W₀@r²SCAN quasiparticle energies with their ground state, 2 runs (13 atoms, 1 k-point): 19 s (1,423 bands, 100 eV screening cutoff) and 68 s (1,523 bands, 105 eV screening cutoff) on 4 vCPUs (AMD EPYC).", "r²SCAN+rVV10 single point with band energies (13 atoms, 20 k-points, bands at 4 k-points): 18 s on 4 vCPUs (AMD EPYC).", "r²SCAN single point (13 atoms, 20 k-points): 12 s on 4 vCPUs (AMD EPYC).", "r²SCAN single point (13 atoms, 75 k-points): 31 s on 16 vCPUs (Intel Xeon).", "r²SCAN single point with band energies, 3 runs (13 atoms): from 18 s (20 k-points, bands at 53 k-points) to 34 s (75 k-points, bands at 53 k-points) on 16 vCPUs, summing to 75 s.", "r²SCAN single point with band energies, 2 runs (13 atoms, 20 k-points): 16 s (bands at 1 k-point) and 22 s (bands at 5 k-points) on 4 vCPUs (AMD EPYC).", "r²SCAN DFPT permittivity and Born charges with their ground state (13 atoms, 48 k-points, 256-point k-mesh for the field's response in a reduced basis): 13 min on 16 vCPUs (AMD EPYC).", "BSE@r²SCAN singlet and triplet excitons with their ground state and RPA screening, 5 runs (13 atoms): from 63 s (10 k-points, 15 valence and 3 conduction bands, 465 empty bands in the screening, 50 eV screening cutoff) to 7.4 min (10 k-points, 45 valence and 27 conduction bands, 1,519 empty bands in the screening, 110 eV screening cutoff) on 16 vCPUs (AMD EPYC), summing to 18 min.", "BSE@r²SCAN singlet and triplet excitons with their ground state and RPA screening, 2 runs (13 atoms, 15 valence and 3 conduction bands, 465 empty bands in the screening, 50 eV screening cutoff): 71 min (81 k-points) and 2.3 h (192 k-points) on 60 vCPUs.", "BSE@G₀W₀@r²SCAN singlet exciton with its quasiparticle energies and ground state (13 atoms, 10 k-points, 15 valence and 3 conduction bands, 1,316 empty bands in the screening, 100 eV screening cutoff): 21 min on 16 vCPUs (AMD EPYC).", "r²SCAN+SOC single point with band energies (13 atoms, 20 k-points, with a search for the band edges over many further k-points): 43 s on 16 vCPUs (AMD EPYC).", "Together these used 227 vCPU-hours."]}}